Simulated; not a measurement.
{"material": "Au(111) on V₂C(110) (ζ-Fe₂N structure)", "family": "metal films on conducting carbides and nitrides", "design": {"metal": "Au(111)", "substrate": "V2C(110)"}, "interface": "Au(111) on V₂C(110) (ζ-Fe₂N structure)", "metal_structure": "fcc", "model": "A clean film on a clean face, at 0 K. It is strained to a common cell with at least six of its atoms to a layer, and never to a smaller one or a multiple of that, even where the two lattices match, so it usually meets the face at many different sites. The work of adhesion is the work to part them, or twice the metal's surface energy if that is less. The contact angle follows from it by the Young–Dupré equation.", "method": "r²SCAN+rVV10 with PAW at 450 eV, in the DFT code. The learned potential PET-MAD searched for the face's reconstruction and the film's placing, and DFT relaxed the lowest that it found, with the ceramic's lower half held and the film's outer layers rigid. There is no dipole correction. Each material's crystal and surface energy, and an insulator's band edges, were calculated once beforehand, and aren't among this design's timed runs.", "check_against_measurements": {"summary": "The work of adhesion was compared with published wetting, mostly read at second hand (Samsonov 1980, Xiao 1996, Nicholas 1998, Frage 2002, and others). Nearly all is of liquid drops, whose works were divided by 0.78, the median ratio of the liquids' measured tensions to the calculated surface energies. Only six pairs on these crystals were scored, too few for a verdict. Changes between Ag, Cu, Co and Ni on TiN were 0.89 J/m² off, against 1.68 for predicting none. The one change of substrate was 2.7 J/m² off, against a single doubtful angle for Co on ZrN, so the least change is supported only for a change of metal. On TiN and TiC, Ag, Cu, Co and Sn came out 0.5 to 1.2 J/m² too high. Pairs that reacted in the laboratory or were disputed were left out, though some are allowed here, such as Co on TiC. The angle was not scored, and the height is unchecked. Those six are all on the rock salt structure. Two that were found later, Cu on Mo₂C and Ag on Ti₂SnC, were missed by 0.1 and 0.2 J/m². The second was calculated to wet fully, so its value is just twice silver's surface energy. The other structures are unchecked, as are films of Sb, Bi and compounds.", "properties": {"work of adhesion": {"bar": "missed, with an error in a change of 1.30 J/m² where at most 0.45 was allowed, on 4 independent changes where 8 were needed", "least_change_taken_as_resolved": "1.5 J/m²"}}}, "work_of_adhesion_J_per_m2": 2.45, "work_to_part_J_per_m2": 3.08, "work_to_part_before_sides_relax_J_per_m2": 4.03, "work_to_part_by_PET_MAD_J_per_m2": 2.41, "given_back_as_sides_relax_J_per_m2": {"film": 0.64, "ceramic": 0.31}, "contact_angle_degrees": 0, "metal_surface_energy_J_per_m2": 1.22, "ceramic_surface_energy_mean_of_both_faces_J_per_m2": 3.64, "first_layer_above_highest_ceramic_atom_angstrom": 1.8, "first_layer_to_nearest_ceramic_atom": {"Au–V": {"least_angstrom": 2.55, "mean_angstrom": 2.67, "film_atoms": 10, "film_atoms_near_the_least": 10, "near_means_within_angstrom": 0.35}, "Au–C": {"least_angstrom": 2.3, "mean_angstrom": 3.18, "film_atoms": 10, "film_atoms_near_the_least": 2, "near_means_within_angstrom": 0.35}}, "in_the_top_angstrom_of_a_cell_of_the_bare_face": "4 V and 2 C", "area_angstrom2": 72.8, "film_principal_strains": [0.0051, -0.0055], "angle_as_laid_between_film_shortest_in_plane_bond_and_face_shortest_repeat_degrees": 30.3, "k_mesh": [5, 2, 1], "crystals": ["V₂C is indexed in Pbcn, with a = 4.503 Å, b = 5.727 Å, c = 4.994 Å, as DFT relaxed it. It started from the Crystallography Open Database's entry 1533881, which PET-MAD relaxed first."], "structure_relaxed_by_PET_MAD": {"cell_angstrom": [[0.0, 4.994, 0.0], [-14.571, 0.0, 0.0], [0.0, 0.0, 29.852]], "elements": ["V", "V", "V", "V", "V", "V", "V", "V", "C", "C", "C", "C", "C", "C", "C", "C", "V", "V", "V", "V", "V", "V", "V", "V", "V", "V", "V", "V", "V", "V", "V", "V", "C", "C", "C", "C", "C", "C", "C", "C", "V", "V", "V", "V", "V", "V", "V", "V", "V", "V", "V", "V", "V", "V", "V", "V", "C", "C", "C", "C", "C", "C", "C", "C", "V", "V", "V", "V", "V", "V", "V", "V", "Au", "Au", "Au", "Au", "Au", "Au", "Au", "Au", "Au", "Au", "Au", "Au", "Au", "Au", "Au", "Au", "Au", "Au", "Au", "Au", "Au", "Au", "Au", "Au", "Au", "Au", "Au", "Au", "Au", "Au", "Au", "Au", "Au", "Au", "Au", "Au", "Au", "Au", "Au", "Au"], "positions_angstrom": [[-3.346, 2.138, 5.5], [-10.632, 2.138, 5.5], [-6.988, 0.359, 5.5], [-14.273, 0.359, 5.5], [-4.463, 4.532, 6.363], [-11.749, 4.532, 6.363], [-0.82, 2.958, 6.362], [-8.106, 2.958, 6.362], [-6.268, 3.677, 5.989], [-13.554, 3.677, 5.989], [-2.626, 3.813, 5.989], [-9.911, 3.813, 5.989], [-0.141, 1.249, 7.144], [-7.427, 1.249, 7.144], [-3.784, 1.248, 7.144], [-11.07, 1.248, 7.144], [-1.968, 0.386, 7.074], [-9.254, 0.386, 7.074], [-5.611, 2.11, 7.074], [-12.897, 2.11, 7.074], [-3.015, 2.918, 7.968], [-10.301, 2.918, 7.968], [-6.658, 4.572, 7.967], [-13.944, 4.572, 7.967], [-0.512, 2.115, 8.883], [-7.798, 2.115, 8.883], [-4.155, 0.382, 8.883], [-11.441, 0.382, 8.883], [-1.57, 4.615, 9.702], [-8.856, 4.615, 9.702], [-5.213, 2.876, 9.702], [-12.499, 2.876, 9.702], [-7.048, 3.746, 9.756], [-14.334, 3.746, 9.756], [-3.406, 3.746, 9.756], [-10.691, 3.746, 9.756], [-0.912, 1.242, 10.652], [-8.191, 1.254, 10.651], [-4.556, 1.256, 10.659], [-11.833, 1.246, 10.645], [-6.384, 0.379, 10.692], [-13.664, 0.369, 10.688], [-2.741, 2.124, 10.697], [-10.02, 2.122, 10.68], [-3.805, 4.621, 11.545], [-11.075, 4.618, 11.544], [-0.154, 2.86, 11.547], [-7.44, 2.888, 11.557], [-5.03, 2.143, 12.42], [-12.297, 2.14, 12.382], [-1.357, 0.308, 12.383], [-8.665, 0.392, 12.411], [-6.078, 4.659, 13.372], [-13.354, 4.608, 13.286], [-2.433, 2.851, 13.359], [-9.708, 2.884, 13.296], [-4.261, 3.777, 13.313], [-11.544, 3.734, 13.326], [-0.602, 3.693, 13.337], [-7.906, 3.766, 13.337], [-5.436, 1.29, 14.254], [-12.696, 1.236, 14.141], [-1.739, 1.185, 14.167], [-9.099, 1.302, 14.21], [-3.612, 0.44, 14.244], [-10.89, 0.368, 14.313], [-7.255, 2.143, 14.339], [-14.511, 2.057, 14.307], [-1.17, 4.572, 14.993], [-8.317, 4.766, 14.967], [-4.662, 2.869, 14.973], [-11.879, 2.714, 14.998], [-5.085, 6.694, 17.326], [-3.598, 4.482, 16.88], [-7.997, 6.522, 17.016], [-6.492, 4.027, 16.611], [-11.027, 6.322, 17.113], [-10.01, 3.82, 16.617], [-13.966, 7.183, 17.066], [-13.167, 4.71, 16.09], [-16.832, 7.15, 16.266], [-15.473, 4.564, 17.57], [-5.189, 3.595, 19.442], [-3.627, 6.038, 19.573], [-8.056, 3.53, 19.33], [-6.628, 6.028, 19.58], [-10.897, 3.56, 19.356], [-9.478, 6.022, 19.511], [-13.739, 3.658, 19.58], [-12.382, 6.104, 19.532], [-16.894, 3.552, 19.628], [-15.279, 6.244, 19.641], [-5.114, 5.279, 21.985], [-3.657, 2.782, 21.985], [-8.028, 5.279, 21.985], [-6.571, 2.782, 21.985], [-10.943, 5.279, 21.985], [-9.486, 2.782, 21.985], [-13.857, 5.279, 21.985], [-12.4, 2.782, 21.985], [-16.771, 5.279, 21.985], [-15.314, 2.782, 21.985], [-5.114, 6.944, 24.352], [-3.657, 4.447, 24.352], [-8.028, 6.944, 24.352], [-6.571, 4.447, 24.352], [-10.943, 6.944, 24.352], [-9.486, 4.447, 24.352], [-13.857, 6.944, 24.352], [-12.4, 4.447, 24.352], [-16.771, 6.944, 24.352], [-15.314, 4.447, 24.352]]}, "structure_relaxed_by_DFT": {"cell_angstrom": [[0.0, 4.994, 0.0], [-14.571, 0.0, 0.0], [0.0, 0.0, 29.852]], "elements": ["V", "V", "V", "V", "V", "V", "V", "V", "C", "C", "C", "C", "C", "C", "C", "C", "V", "V", "V", "V", "V", "V", "V", "V", "V", "V", "V", "V", "V", "V", "V", "V", "C", "C", "C", "C", "C", "C", "C", "C", "V", "V", "V", "V", "V", "V", "V", "V", "V", "V", "V", "V", "V", "V", "V", "V", "C", "C", "C", "C", "C", "C", "C", "C", "V", "V", "V", "V", "V", "V", "V", "V", "Au", "Au", "Au", "Au", "Au", "Au", "Au", "Au", "Au", "Au", "Au", "Au", "Au", "Au", "Au", "Au", "Au", "Au", "Au", "Au", "Au", "Au", "Au", "Au", "Au", "Au", "Au", "Au", "Au", "Au", "Au", "Au", "Au", "Au", "Au", "Au", "Au", "Au", "Au", "Au"], "positions_angstrom": [[-3.346, 2.138, 5.5], [-10.632, 2.138, 5.5], [-6.988, 0.359, 5.5], [-14.273, 0.359, 5.5], [-4.463, 4.532, 6.363], [-11.749, 4.532, 6.363], [-0.82, 2.958, 6.362], [-8.106, 2.958, 6.362], [-6.268, 3.677, 5.989], [-13.554, 3.677, 5.989], [-2.626, 3.813, 5.989], [-9.911, 3.813, 5.989], [-0.141, 1.249, 7.144], [-7.427, 1.249, 7.144], [-3.784, 1.248, 7.144], [-11.07, 1.248, 7.144], [-1.968, 0.386, 7.074], [-9.254, 0.386, 7.074], [-5.611, 2.11, 7.074], [-12.897, 2.11, 7.074], [-3.015, 2.918, 7.968], [-10.301, 2.918, 7.968], [-6.658, 4.572, 7.967], [-13.944, 4.572, 7.967], [-0.512, 2.115, 8.883], [-7.798, 2.115, 8.883], [-4.155, 0.382, 8.883], [-11.441, 0.382, 8.883], [-1.57, 4.615, 9.702], [-8.856, 4.615, 9.702], [-5.213, 2.876, 9.702], [-12.499, 2.876, 9.702], [-7.048, 3.746, 9.756], [-14.334, 3.746, 9.756], [-3.406, 3.746, 9.756], [-10.691, 3.746, 9.756], [-0.9, 1.23, 10.649], [-8.181, 1.24, 10.648], [-4.546, 1.265, 10.649], [-11.819, 1.25, 10.641], [-6.37, 0.375, 10.692], [-13.649, 0.367, 10.696], [-2.726, 2.122, 10.705], [-10.005, 2.122, 10.688], [-3.801, 4.629, 11.528], [-11.062, 4.62, 11.533], [-0.143, 2.846, 11.534], [-7.434, 2.873, 11.54], [-5.044, 2.169, 12.385], [-12.293, 2.159, 12.374], [-1.363, 0.291, 12.374], [-8.667, 0.341, 12.385], [-6.087, 4.697, 13.299], [-13.348, 4.626, 13.229], [-2.432, 2.804, 13.282], [-9.71, 2.82, 13.251], [-4.271, 3.782, 13.277], [-11.535, 3.737, 13.312], [-0.608, 3.674, 13.303], [-7.905, 3.73, 13.311], [-5.418, 1.297, 14.22], [-12.672, 1.237, 14.134], [-1.746, 1.167, 14.182], [-9.062, 1.254, 14.181], [-3.637, 0.41, 14.21], [-10.882, 0.336, 14.307], [-7.249, 2.143, 14.331], [-14.531, 2.049, 14.252], [-1.146, 4.536, 14.967], [-8.318, 4.707, 14.959], [-4.641, 2.885, 14.956], [-11.897, 2.749, 15.0], [-5.115, 6.64, 17.225], [-3.534, 4.479, 16.823], [-7.987, 6.537, 16.973], [-6.439, 4.039, 16.588], [-10.98, 6.242, 17.031], [-10.005, 3.751, 16.632], [-13.979, 7.292, 16.989], [-13.176, 4.828, 15.993], [-16.81, 7.131, 16.204], [-15.422, 4.657, 17.499], [-5.231, 3.631, 19.325], [-3.622, 6.073, 19.443], [-8.089, 3.62, 19.121], [-6.65, 6.09, 19.484], [-10.91, 3.618, 19.312], [-9.489, 6.1, 19.423], [-13.73, 3.726, 19.457], [-12.4, 6.171, 19.392], [-16.95, 3.587, 19.437], [-15.286, 6.35, 19.512], [-5.128, 5.326, 21.781], [-3.671, 2.829, 21.781], [-8.043, 5.326, 21.781], [-6.586, 2.829, 21.781], [-10.957, 5.326, 21.781], [-9.5, 2.829, 21.781], [-13.871, 5.326, 21.781], [-12.414, 2.829, 21.781], [-16.786, 5.326, 21.781], [-15.328, 2.829, 21.781], [-5.129, 6.99, 24.148], [-3.671, 4.493, 24.148], [-8.043, 6.99, 24.148], [-6.586, 4.493, 24.148], [-10.957, 6.99, 24.148], [-9.5, 4.493, 24.148], [-13.871, 6.99, 24.148], [-12.414, 4.493, 24.148], [-16.786, 6.99, 24.148], [-15.328, 4.493, 24.148]]}, "work_of_adhesion_is_capped": "The calculated work to part is larger than the metal's own work of cohesion, so the work of adhesion is the latter. The work to part is the interface's, and a margin of under about 0.1 J/m² doesn't settle which would break first.", "run_times": ["search of a film's placings with PET-MAD (112 atoms): 79 s on 16 vCPUs (Intel Xeon).", "r²SCAN+rVV10 relaxation of a slab, 5 runs (40 to 112 atoms): 106 to 1,460 s each on 16 vCPUs (Intel Xeon)."]}